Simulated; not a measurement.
{"formula": "TiNiPd2", "space_group": "P4/mmm", "property": "plasma frequency and Fermi velocity", "method": {"name": "r²SCAN", "program": "The DFT code and BoltzTraP2 26.3.1", "known_error": "In our tests on 28 metals, its plasma frequencies missed the measured ones by 13% in the median and were mostly too high, most of all in the magnets Fe and FeSn, at 1.7 and 2.6 times the measured."}, "notes": ["BoltzTraP2 interpolated the bands from 322 irreducible k-points. The sums over the Fermi surface are at 300 K, without spin–orbit coupling. The plasma frequency is Drude's, unscreened. All electrons are taken to have one mean free path λ, which isn't calculated. Correlations that make electrons heavier are left out."], "values": {"plasma_frequency_eV": 2.63, "rms_fermi_velocity_1e5_m_per_s": 3.77, "resistivity_times_mean_free_path_1e-16_ohm_m2": 33.6, "lowest_plasma_frequency_eV": 2.59, "highest_plasma_frequency_eV": 2.65, "resistivity_times_mean_free_path_along_best_axis_1e-16_ohm_m2": 33.1, "resistivity_times_mean_free_path_along_worst_axis_1e-16_ohm_m2": 33.8}, "structure": {"cell": {"a": 3.821, "c": 3.749}, "sites": [["Ti", "1a", 0, 0, 0], ["Ni", "1c", 0.5, 0.5, 0], ["Pd", "2e", 0, 0.5, 0.5]], "relaxed_in": "r²SCAN", "starting_structure": "a calculated one from the Alexandria database"}, "ground_state": {"method": "r²SCAN", "program": "dft", "energy_above_hull_meV_per_atom": 51, "magnetic_order": "none"}, "notes_on_the_results": {"notes": ["The plasma frequency is 2.65 eV in the ab plane and 2.59 along c, with a root mean square of 2.63. On their own k-mesh, these sums have 0.26 states per eV and atom at the Fermi level.", "The resistivity times λ is 33.8 × 10⁻¹⁶ Ω m² in the ab plane and 33.1 along c, with a harmonic mean of 33.6."]}, "run_times": {"this_property": ["r²SCAN single point with band energies, 3 runs (4 atoms, 800 k-points): from 9 s (bands at 320 k-points) to 15 s (bands at 322 k-points) on 4 vCPUs (AMD EPYC), summing to 36 s.", "BoltzTraP2, band interpolation and Boltzmann transport, 2 runs (4 atoms): 12 s (5 bands, 322 irreducible k-points) and 13 s (4 bands, 135 irreducible k-points) on 4 vCPUs (AMD EPYC).", "Together these used 4.1 vCPU-minutes."]}}